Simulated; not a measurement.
{"formula": "Ba2Mg3Si4", "space_group": "C2/m", "property": "Seebeck coefficient against doping and temperature", "of": {"carriers": "holes"}, "method": {"name": "Boltzmann equation at a constant relaxation time, on HSE06's bands with spin–orbit coupling, as our own script fitted them to its levels and r²SCAN's", "program": "The DFT code and BoltzTraP2 26.3.1", "known_error": "In our tests on five undoped semimetals at 300 K, it had the wrong sign in two, and missed the measured coefficients by 8 to 79 μV/K, while it gave another, Fe₂VAl, a false gap of about 1 eV. In later tests with the DFT code on ScAs and WSi₂, whose bands overlap by over 1 eV, it had the right signs, and missed their small coefficients by up to 7 μV/K. Our only test on a doped crystal whose bands overlap by over 0.1 eV in r²SCAN was Cu₃SbSe₄, which is really a semiconductor, and there it missed measured coefficients by up to 370 μV/K."}, "notes": ["BoltzTraP2 interpolated the bands from 743 k-points that symmetry leaves distinct, and misses further points near the edges by about 11 meV.", "Each mass is that of one parabolic band with as many holes and the same conductivity or Seebeck coefficient. Those are of the holes alone, and count the undoped crystal's own among them.", "The values without an axis are for grains of all orientations side by side. In so low a symmetry the axes are the conductivity's principal ones, which are found anew at each doping and temperature.", "While one sign of carrier conducts, the coefficient depends on how the relaxation time changes with energy, and not on its length. The second set of values has scattering in proportion to the density of states, which in doped crystals missed measurements by more, nearly always falling short, and sometimes had the wrong sign. Among undoped semimetals it had the measured sign in CoSi, NbP, NbAs, TaAs and ScAs, but on r²SCAN's bands not in Fe₂VAl.", "Doping only moves the Fermi level in the static crystal's bands, which is crude at 10²¹ per cm³. Phonon drag and polarons are left out, and whether the crystal can be so doped or so heated isn't calculated."], "caution": "Some of these results are doubtful; see the notes after them.", "structure": {"cell": {"a": 12.092, "b": 4.627, "c": 15.677, "beta": 94.86}, "sites": [["Ba", "4i", 0.0595, 0, 0.3654], ["Ba", "4i", 0.1585, 0, 0.0898], ["Mg", "4i", 0.1042, 0, 0.8448], ["Mg", "4i", 0.2192, 0, 0.5688], ["Mg", "4i", 0.3388, 0, 0.2948], ["Si", "4i", 0.2787, 0, 0.7455], ["Si", "4i", 0.401, 0, 0.4702], ["Si", "4i", 0.4407, 0, 0.0576], ["Si", "4i", 0.4754, 0, 0.7954]], "relaxed_in": "r²SCAN", "starting_structure": "a calculated one from the Materials Project"}, "values": {"net_doping_per_cm3": [1e+18, 1e+19, 1e+20, 1e+21], "seebeck_coefficient_microvolt_per_K": {"300 K": [-1, -1, 6, 15], "600 K": [-13, -12, -5, 26], "900 K": [-17, -16, -10, 28]}, "seebeck_coefficient_with_scattering_by_density_of_states_microvolt_per_K": {"300 K": [15, 15, 15, 14], "600 K": [21, 21, 20, 17], "900 K": [26, 26, 26, 25]}, "seebeck_coefficient_by_axis_microvolt_per_K": {"best conducting": {"300 K": [21, 21, 26, 23], "600 K": [28, 29, 34, 46], "900 K": [37, 38, 42, 59]}, "second": {"300 K": [3, 3, 9, -6], "600 K": [-80, -78, 3, -9], "900 K": [-96, -96, -91, -15]}, "third": {"300 K": [-36, -36, -32, 20], "600 K": [-2, -2, -72, 13], "900 K": [-10, -10, -8, -12]}}, "conductivity_over_relaxation_time_1e18_per_ohm_m_s": {"300 K": [37, 37, 37, 53], "600 K": [42, 42, 42, 53], "900 K": [48, 48, 48, 54]}, "conductivity_over_relaxation_time_by_axis_1e18_per_ohm_m_s": {"best conducting": {"300 K": [45, 45, 48, 88], "600 K": [52, 53, 55, 91], "900 K": [61, 61, 63, 94]}, "second": {"300 K": [33, 33, 34, 43], "600 K": [38, 37, 37, 40], "900 K": [44, 44, 41, 38]}, "third": {"300 K": [32, 32, 29, 26], "600 K": [37, 37, 35, 28], "900 K": [39, 39, 39, 31]}}, "undoped_seebeck_coefficient_microvolt_per_K": {"300 K": -1, "600 K": -13, "900 K": -17}, "undoped_seebeck_coefficient_with_scattering_by_density_of_states_microvolt_per_K": {"300 K": 15, "600 K": 21, "900 K": 26}, "undoped_seebeck_coefficient_by_axis_microvolt_per_K": {"best conducting": {"300 K": 21, "600 K": 28, "900 K": 37}, "second": {"300 K": 2, "600 K": -80, "900 K": -97}, "third": {"300 K": -36, "600 K": -2, "900 K": -10}}, "undoped_conductivity_over_relaxation_time_1e18_per_ohm_m_s": {"300 K": 37, "600 K": 42, "900 K": 48}, "undoped_conductivity_over_relaxation_time_by_axis_1e18_per_ohm_m_s": {"best conducting": {"300 K": 45, "600 K": 52, "900 K": 61}, "second": {"300 K": 33, "600 K": 38, "900 K": 44}, "third": {"300 K": 32, "600 K": 37, "900 K": 39}}, "undoped_carriers_of_each_sign_per_cm3": {"300 K": 1.6e+20, "600 K": 2.5e+20, "900 K": 3.7e+20}, "fermi_level_below_the_valence_band_top_eV": {"300 K": [0.2, 0.2, 0.22, 0.39], "600 K": [0.21, 0.21, 0.23, 0.39], "900 K": [0.22, 0.23, 0.24, 0.39]}, "conductivity_mass_in_electron_masses": {"300 K": [0.21, 0.21, 0.22, 0.54], "600 K": [0.28, 0.28, 0.3, 0.55], "900 K": [0.38, 0.38, 0.39, 0.59]}, "seebeck_mass_in_electron_masses": {"300 K": [0.73, 0.73, 0.73, 0.51], "600 K": [0.68, 0.68, 0.68, 0.58], "900 K": [0.68, 0.68, 0.67, 0.63]}, "highest_power_factor_over_relaxation_time_1e10_W_per_m_K2_s": {"300 K": 1.2, "600 K": 3.6, "900 K": 4.4}, "doping_at_that_power_factor_per_cm3": {"300 K": 8e+20, "600 K": 1e+21, "900 K": 1e+21}, "seebeck_coefficient_at_that_power_factor_microvolt_per_K": {"300 K": 16, "600 K": 26, "900 K": 28}, "overlap_of_these_bands_eV": 0.29}, "ground_state": {"method": "r²SCAN", "program": "dft", "energy_above_hull_meV_per_atom": 0, "magnetic_order": "none"}, "notes_on_the_results": {"notes": ["The bands are r²SCAN's, corrected by a fit to HSE06's own levels at 48 k-points. Near the edges the fit misses a point that is left out of it by about 17 meV, on average.", "The bands have an overlap of 0.29 eV, against an overlap of 0.33 eV in r²SCAN with spin–orbit coupling. A narrow gap or an overlap can change much with the method, and these results with it.", "Within 0.3 eV of their top, the valence bands have maxima at a point near k = (0.68, 0.01, −0.04) (2 valleys), at Γ (one valley, 0.06 eV lower), at a point near k = (0.33, 0.07, 0.17) (4 valleys, 0.14 eV lower) and at a point near k = (0.67, 0.14, 0.29) (4 valleys, 0.15 eV lower). Here k is in the reciprocal axes of the conventional cell. Near the valence band's top the fit misses one of HSE06's own levels by 30 meV, so a valley there may be only the fit's, and the holes' masses and coefficients may be well off. Valleys with a barrier of under 15 meV between them count as one.", "If the real crystal has a gap, even HSE06 may leave it too narrow or closed, since the structure was relaxed without one, which can move the bonds that set it.", "The undoped crystal's own electrons and holes change the coefficient by 10 μV/K or more up to 10²⁰ per cm³ at 300 K, up to 10²⁰ at 600 K and up to 10²¹ at 900 K, and the second set's often at heavier doping and lower temperature too. Those values, of which some even have their sign reversed, hang on the overlap, and on giving electrons and holes the same relaxation time.", "The undoped values hang on the overlap, and the coefficient above all on the assumption that electrons and holes have the same relaxation time. At 300, 600 and 900 K the two sets disagree even in its sign, so the bands alone don't settle it.", "The highest power factor is sought among the dopings of 10¹⁷ to 10²¹ per cm³ that give the coefficient the carriers' own sign, and leave the Fermi level within 0.5 eV of the overlap. At 600 and 900 K it is still rising at one of those limits. At 300, 600 and 900 K its coefficient is under 100 μV/K in size, so the carriers' own conduction of heat would leave a poor thermoelectric."]}, "run_times": {"this_property": ["r²SCAN+SOC single point with band energies, 14 runs (18 atoms, 120 k-points): from 26 s (bands at 6 k-points) to 2.5 min (bands at 87 k-points) on 16 vCPUs (AMD EPYC), summing to 18 min.", "Gaussian-process model of a hybrid's correction to the bands, 4 runs: 4 to 6 s each on 4 vCPUs, summing to 20 s.", "HSE06+SOC single point with band energies, 3 runs (18 atoms, 12 k-points, light settings): from 15 min (bands at 12 k-points) to 24 min (bands at 18 k-points) on 32 vCPUs (AMD EPYC), summing to 54 min.", "BoltzTraP2, band interpolation and Boltzmann transport (18 atoms, 12 bands, 743 irreducible k-points): 17 s on 4 vCPUs (Intel Xeon).", "BoltzTraP2, band interpolation and search for valleys (18 atoms, 12 bands, 743 irreducible k-points): 14 s on 4 vCPUs (Intel Xeon).", "Together these used 34 vCPU-hours."]}}